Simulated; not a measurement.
{"formula": "Zr2VTe4", "space_group": "C2/m", "property": "orbital make-up of the electronic states", "method": {"name": "r²SCAN+rVV10, with Löwdin's projections of the states", "program": "our DFT code", "known_error": "In our tests on 61 crystals, our DFT code and VASP agreed within 0.05 eV on a centre and 1 point on a share nine times in ten, but another choice of orbitals often changes a share by 10 to 60% of itself, and typically moves a centre by 0.1 eV, or by 0.3 for an early metal's d and 0.7 for a metal's p."}, "notes": ["Our DFT code projects the states on free atoms' orbitals, made orthogonal by Löwdin's method, and our own script averages over energy, so counts and shares are approximate.", "A shell's centre is the mean energy of the middle 80% of its filled states, over all its element's atoms, and its marks are the means around their 10% and 90% points. Its count includes its share of the bonds, so a formally empty shell has one too.", "Energies are from the Fermi level, and states are counted down to −17 eV. A shell may have gaps between its marks, so its centre is a mean and needn't be a level. Weight in a distant band can pull a mark far out, and the centre too.", "Densities of states are of both spins, and are converged to about 5%, except beside narrow peaks and in dips. Those at the Fermi level are averaged over about 0.1 eV, so beside a steep edge they take in its tail.", "The rest of the states lies in shells that aren't named, such as most elements' outer s, or in no orbital, as between the atoms. Most metals' empty p shells aren't projected on, so their neighbours' counts and shares take in part of that weight.", "These states are calculated without spin–orbit coupling, which would split Te 5p.", "The remaining notes are on the crystal's structure and ground state.", "r²SCAN+rVV10 can give a metal moments that are too large, or that the real one lacks, and can choose the wrong order."], "caution": "The crystal's structure or ground state is in some doubt; see the notes after the results.", "structure": {"cell": {"a": 14.985, "b": 3.921, "c": 6.991, "beta": 117.07}, "sites": [["Zr", "4i", 0.2513, 0, 0.2832], ["V", "2a", 0, 0, 0], ["Te", "4i", 0.1064, 0, 0.4444], ["Te", "4i", 0.3759, 0, 0.0442]], "relaxed_in": "r²SCAN+rVV10", "starting_structure": "a calculated one from the Alexandria database"}, "values": {"filled_shells": {"Zr 4d": {"electrons_per_atom": 3.1, "centre_eV": -2.69, "lower_mark_eV": null, "upper_mark_eV": -0.3}, "V 3d": {"electrons_per_atom": 3.9, "centre_eV": -1.82, "lower_mark_eV": -4.2, "upper_mark_eV": -0.7}, "Te 5s": {"electrons_per_atom": 1.7, "centre_eV": -11.92, "lower_mark_eV": -12.6, "upper_mark_eV": -10.0}, "Te 5p": {"electrons_per_atom": 4.4, "centre_eV": -3.62, "lower_mark_eV": -5.4, "upper_mark_eV": -1.9}}, "states_at_the_fermi_level_per_eV_per_atom": 0.37, "mean_states_per_eV_per_atom_in_ranges_from_the_fermi_level": {"−1.5 to 0 eV": 0.49, "−0.3 to 0 eV": 0.4, "0 to 0.3 eV": 0.43, "0 to 1.5 eV": 0.62}, "shares_at_the_fermi_level_percent": {"Zr 4d": 66, "Te 5p": 15, "V 3d": 14, "Te 5s": 1, "the rest": 5}, "states_at_the_fermi_level_per_eV_per_atom_of_its_element": {"Zr 4d": 0.85, "V 3d": 0.36, "Te 5s": 0.005, "Te 5p": 0.096}}, "ground_state": {"method": "r²SCAN+rVV10", "program": "our DFT code", "energy_above_hull_meV_per_atom": 0, "magnetic_order": "antiferromagnetic"}, "notes_on_the_results": {"notes": ["Part of Zr 4d lies far down, among the s bands, which pull its lower mark down to −7.4 eV, so that isn't given as a value.", "Within 1.5 eV of the Fermi level the density of states, per eV and atom and averaged over about 0.1 eV, is highest (1.00) at −1.15 eV. It stays above half of that from −1.33 to −0.88 eV. Within 1.5 eV of the Fermi level it is lowest (0.17) at −0.70 eV.", "The remaining notes are on the crystal's structure and ground state.", "In its magnetic order, a distortion shifts atoms by up to 0.02 Å, which is averaged out in the structure that is given."]}, "run_times": {"this_property": ["Our DFT code, r²SCAN+rVV10 single point with density of states (14 atoms, 180 k-points, 990-point k-mesh for the density of states, spin-polarised): 2.8 min on 16 vCPUs (AMD EPYC)."]}}